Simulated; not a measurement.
{"formula": "CrOF", "space_group": "Pmmn", "property": "band gap", "method": {"name": "HSE06, without phonons or spin–orbit coupling", "program": "dft", "known_error": "In our tests on 44 magnetic insulators of 3d metals, HSE06 missed the measured gap, mostly an edge of absorption, by 0.7 eV on average, and was usually too wide."}, "notes": ["Whether the gap is direct is judged in the zone of the magnetic cell, which is twice as large as the crystal's primitive cell and folds its bands.", "Excitations within a partly filled d shell can absorb light far below this gap.", "The remaining notes are on the crystal's structure and ground state.", "r²SCAN+U+rVV10 can choose the wrong magnetic order, or give one to a crystal that really has none."], "values": {"band_gap_eV": 4.08, "gap_type": "direct", "least_direct_gap_eV": 4.08, "sizes_of_the_largest_moments_within_atomic_spheres_μB": {"Cr": 2.46}}, "structure": {"origin_choice": 2, "cell": {"a": 2.993, "b": 3.878, "c": 5.535}, "sites": [["Cr", "2a", 0.25, 0.25, 0.1555], ["O", "2b", 0.25, 0.75, 0.0819], ["F", "2b", 0.25, 0.75, 0.6213]], "relaxed_in": "r²SCAN+U+rVV10 (U = 1 eV on Cr)", "starting_structure": "a calculated one from the Materials Project"}, "ground_state": {"method": "r²SCAN+U+rVV10", "program": "dft", "energy_above_hull_meV_per_atom": 43, "band_gap_eV": 2.44, "magnetic_order": "antiferromagnetic"}, "notes_on_the_results": {"notes": ["The remaining notes are on the crystal's structure and ground state.", "An estimate puts this formula's other structure higher. It rests on a stored DFT result in the DFT code's r²SCAN+U, shifted by a fit to the scale of the DFT code's r²SCAN+U+rVV10. Only the shift depends on a structure that a learned potential relaxed."]}, "run_times": {"this_property": ["HSE06 single point with band energies (12 atoms, 72 k-points, bands at 6 k-points, spin-polarised): 26 s on 16 vCPUs (AMD EPYC)."]}}